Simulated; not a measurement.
{"formula": "Pd3Cu2Sn", "space_group": "Cmmm", "property": "relaxed structure and formation energy", "method": {"name": "r²SCAN", "program": "dft", "known_error": "On alloys and other crystals with few anions or none in our tests, it missed measured formation enthalpies by 0.05 eV per atom and volumes by 1.5% on average. Its competing phases and elements may have used any of our builds. Put on one zero, their energies agreed within 0.13 meV per atom in nine of ten, but about one magnetic run in fifty ended in another state."}, "notes": ["A learned potential took the relaxation's first steps, and DFT finished it. No distortion of lower symmetry was looked for, except any that an order of spins or orbitals brings, so the crystal may be unstable against one.", "The values with spin–orbit coupling rest on a further run, with no atom moved. All the others leave it out.", "The hull is built from a list of measured and predicted phases of these elements, in the same method. Most of those were relaxed by a learned potential and then loosely by DFT, which in a few left the potential's cell as it was.", "In our tests the cohesive energies of 22 transition metals missed by 0.4 eV per atom on average, and a compound carries its elements' errors in proportion.", "The states at the Fermi level are averaged over about 0.1 eV.", "A label such as Pd1 counts that element's sites, in the structure's order.", "The formation energy is relative to fcc Pd (ferromagnetic in r²SCAN, unlike the real metal; the moments lower that metal by about 10 meV per Pd atom), fcc Cu and grey Sn.", "Our list of phases has no other structure of this formula, so none was compared.", "r²SCAN puts grey tin, the reference for Sn, about 0.1 eV per atom too far below white tin, the metal (against the real difference in Mehl et al., arXiv:2010.07168). So a metal's formation energy can be about 0.1 eV too high for each Sn atom, as our fit to measured intermetallics also finds, with a wide scatter. That changes its energy above the hull only where elemental Sn is a competing phase."], "structure": {"cell": {"a": 4.5, "b": 13.538, "c": 5.783}, "sites": [["Pd", "4k", 0, 0, 0.2382], ["Pd", "8n", 0, 0.3346, 0.2436], ["Cu", "2b", 0.5, 0, 0], ["Cu", "2c", 0.5, 0, 0.5], ["Cu", "4i", 0, 0.1676, 0], ["Sn", "4j", 0, 0.1603, 0.5]], "relaxed_in": "r²SCAN", "before_relaxation": {"source": "a calculated one from the Alexandria database", "space_group": "Cmmm", "cell": {"a": 4.562, "b": 13.728, "c": 5.832}, "sites": [["Pd", "4k", 0, 0, 0.2389], ["Pd", "8n", 0, 0.3346, 0.2446], ["Cu", "2b", 0.5, 0, 0], ["Cu", "2c", 0.5, 0, 0.5], ["Cu", "4i", 0, 0.168, 0], ["Sn", "4j", 0, 0.1602, 0.5]]}}, "values": {"formation_energy_eV_per_atom": -0.288, "energy_above_hull_meV_per_atom": 46, "cohesive_energy_eV_per_atom": 4.18, "band_gap_eV": 0.0, "states_at_fermi_level_per_eV_per_atom": 0.33, "unenhanced_sommerfeld_coefficient_mJ_per_K2_per_mol_of_atoms": 0.77, "density_g_per_cm3": 10.65, "volume_Å3_per_atom": 14.68, "magnetic_order": "none", "formation_energy_with_spin_orbit_eV_per_atom": -0.283, "band_gap_with_spin_orbit_eV": 0.0, "states_at_fermi_level_with_spin_orbit_per_eV_per_atom": 0.33, "dimensions_of_bonding": 3, "is_polar": false, "nearest_neighbours_Å": {"Pd–Cu": 2.64, "Pd–Sn": 2.65}, "neighbours": {"Pd1": "6 Cu (2 at 2.64, 2 at 2.65 and 2 at 2.71 Å), 2 Sn at 2.65 Å and 2 Pd at 2.75 and 3.03 Å", "Pd2": "5 Cu (3 at 2.65, 1 at 2.66 and 1 at 2.69 Å), 3 Sn (2 at 2.70 and 1 at 2.79 Å) and 2 Pd at 2.82 and 2.97 Å", "Cu1": "8 Pd (4 at 2.64 and 4 at 2.65 Å) and 2 Cu at 2.89 Å", "Cu2": "8 Pd (4 at 2.69 and 4 at 2.71 Å), 2 Cu at 2.89 Å and 4 Sn at 3.13 Å", "Cu3": "8 Pd (6 at 2.65 and 2 at 2.66 Å) and 2 Sn at 2.89 Å", "Sn": "8 Pd (2 at 2.65, 4 at 2.70 and 2 at 2.79 Å) and 4 Cu (2 at 2.89 and 2 at 3.13 Å)"}, "shortest_distances_of_other_pairs_Å": {"Sn–Sn": 3.31}, "lowest_mixture_of_other_formulas": [{"formula": "Pd3Sn", "space_group": "Pm-3m", "share_of_atoms": 0.667, "formation_energy_eV_per_atom": -0.5, "structure_is_from": "the Materials Project"}, {"formula": "Cu", "share_of_atoms": 0.333}], "energy_above_that_mixture_meV_per_atom": 46}, "notes_on_the_results": {"notes": ["No lower state came from starting with parallel spins."]}, "run_times": {"relaxation_and_ground_state": ["The learned potential PET-MAD, first guess at the structure, which DFT may not use (12 atoms): 15 s on 4 vCPUs (AMD EPYC).", "r²SCAN single point, 4 runs (12 atoms): from 7 s (200 k-points, light settings) to 29 s (200 k-points, spin-polarised, light settings) on 4 vCPUs, summing to 84 s.", "r²SCAN single point (12 atoms, 540 k-points): 10 s on 16 vCPUs (AMD EPYC).", "r²SCAN relaxation, 2 runs (12 atoms): 9 s (216 k-points, 6 steps) and 16 s (540 k-points, 4 steps) on 16 vCPUs (AMD EPYC).", "r²SCAN single point with band energies (12 atoms, 240 k-points, bands at 204 k-points): 11 s on 16 vCPUs (AMD EPYC).", "r²SCAN single point with density of states (12 atoms, 135 k-points, 1,080-point k-mesh for the density of states): 22 s on 16 vCPUs (Intel Xeon).", "r²SCAN+SOC single point with density of states (12 atoms, 135 k-points, 1,080-point k-mesh for the density of states): 35 s on 16 vCPUs (AMD EPYC).", "Together these used 34 vCPU-minutes."]}}